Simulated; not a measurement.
{"formula": "Na2Se", "space_group": "Fm-3m", "property": "the band gap in LAK, TASK, mTASK or HLE17, semilocal stand-ins for a hybrid", "method": {"name": "a meta-GGA made for gaps, starting from the crystal as relaxed in r²SCAN+rVV10", "program": "VASP 6.6.1", "settings": {"functional": "HLE17"}, "run_in": "HLE17", "in_general": "Each meta-GGA is self-consistent on the ground state's structure and magnetic order, without spin–orbit coupling. In our tests against measured gaps, mean errors for s–p semiconductors and wide-gap insulators were: TASK +0.1 and −0.5 eV, mTASK +0.4 and +0.5, LAK −0.2 and −2.4, HLE17 −0.3 and −1.7, and r²SCAN −0.6 and −2.5. All were low for oxides with empty d shells, and TASK averaged −0.7 in oxides and fluorides. VASP gives the levels, and our own scripts find the band edges. Any check in GPAW calls Libxc through a wrapper of our own for LAK and HLE17, and makes some of its PAW files afresh.", "caveats": ["HLE17's authors scaled its exchange and correlation empirically, partly to match semiconductors' measured band gaps, and this crystal may have been among those used."]}, "values": {"band_gap_in_HLE17_in_eV": 3.24, "excess_of_the_least_direct_gap_over_the_band_gap_in_HLE17_in_eV": 0}, "structure": {"cell": {"a": 6.751}, "sites": [["Na", "8c", 0.25, 0.25, 0.25], ["Se", "4a", 0, 0, 0]], "relaxed_in": "r²SCAN+rVV10", "starting_structure": "a measured one from the Crystallography Open Database"}, "notes_on_the_results": {"notes": ["Band gap in HLE17, by VASP, on the structure that r²SCAN+rVV10 gave: 3.24 eV, direct, at Γ.", "Band gap in r²SCAN+rVV10 itself, by our DFT code in the ground state: 2.63 eV, direct, at Γ."]}, "run_times": {"this_calculation": ["VASP, HLE17 ground state and band-edge search (3 atoms, 5×5×5 k-mesh): 33 s on 16 vCPUs (AMD EPYC)."]}}